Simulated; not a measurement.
{"conductor": "Cu (fcc)", "boundary": "Σ15 (5-12)[11-2] symmetric tilt boundary", "disorientation_deg": 48.2, "series": ["The resistance of grain boundaries in Cu (fcc): symmetric tilt about [11-2]", "The resistance of the Σ15 (5-12)[11-2] symmetric tilt boundary in cubic conductors"], "method": "Landauer transmission at zero bias between two semi-infinite perfect crystals, from plane-wave PAW DFT in our DFT code, in r²SCAN, PBEsol and LAK (the meta-GGA of Lebeda, Aschebrock and Kümmel), all on one structure. The junction's potential comes from a slab of 147 atoms, with about 15 Å or more of each crystal, k-points that span 38 Å or more, a Gaussian smearing of 0.1 eV and no search for lower electronic states. The program then solved that slab again with Fermi–Dirac occupations at 300 K, on k-points that it chose for an error of 1% in the resistance (206 inequivalent ones in r²SCAN, where the table of runs counts the first run's). Each crystal's potential comes from a bulk run of its own. The plane waves fade out smoothly around 450 eV in r²SCAN, 360 eV in PBEsol and 570 eV in LAK. The conductance per area, G, is averaged over the electrons' energies at 300 K, with the atoms at rest, and is summed over 1,984 inequivalent k-points in r²SCAN, which the program refined. With G₁ and G₂ the perfect crystals' ballistic conductances, the specific resistance is 1/G − (1/G₁ + 1/G₂)/2, a formula that takes the arriving electrons' directions to be randomised. 1 fΩ m² is 10⁻¹⁵ Ω m².", "structure_found_by": "The clean boundary is flat, ordered and at 0 K. 695 trials on interatomic potentials, ranked by the learned potential PET-MAD, proposed its forms. r²SCAN relaxed the best in a periodic bicrystal, whose boundaries are about 12 Å apart, and this is the lowest that ended soundly, or the simplest that ties with it. It was then set between two perfect crystals at r²SCAN's lattice, which were held at the offset of that bicrystal's grains, and r²SCAN relaxed the 18 Å between them again, in a slab with about 7 Å or more of each.", "tests": "On 15 ordered grain boundaries in 11 conductors, 25 Å of each crystal in the slab changed the resistance by at most 0.5%. Relaxing a region about 10 Å thicker around each of those boundaries changed its resistance by at most 2%. As a second code, SIESTA with TBtrans repeated 200 of our smaller ordered boundaries in PBEsol, on the same structures and by the same formula. Of those, 95 had a guest, and 183 were drawn at random. It gave no result on 2 more. Our DFT code's whole resistance differed from SIESTA's by a median 1.3%, and by at most 20%.", "lab_check": "This method missed its lab check. As a share of what measured polycrystals show for each boundary crossed, which is itself uncertain by up to twofold, the median resistance of clean coincidence boundaries was about 90% in Al, 20% in Cu and 20% in Ni. Against less certain measurements it was about 50% in Au and 80% in Mo. Aluminium's coherent twin resisted 9 times as much as in its one measurement, in each of two programs. Earlier studies by this method missed too, as real boundaries in bulk metals resisted more than the calculated ones.", "results": {"r²SCAN": {"specific_resistance_fOhm_m2": 0.128, "conductance_per_fOhm_m2": 0.9968, "perfect_crystal's_ballistic_conductance_per_fOhm_m2": 1.14, "percent_of_channels_reflected": 12.8, "program's_estimate_of_the_k_sum's_error_in_the_conductance_percent": 0.3}, "PBEsol": {"specific_resistance_fOhm_m2": 0.127, "conductance_per_fOhm_m2": 0.9998, "perfect_crystal's_ballistic_conductance_per_fOhm_m2": 1.15, "percent_of_channels_reflected": 12.7, "program's_estimate_of_the_k_sum's_error_in_the_conductance_percent": 0.3}, "LAK": {"specific_resistance_fOhm_m2": 0.132, "conductance_per_fOhm_m2": 0.9907, "perfect_crystal's_ballistic_conductance_per_fOhm_m2": 1.14, "percent_of_channels_reflected": 13.1, "program's_estimate_of_the_k_sum's_error_in_the_conductance_percent": 0.3}}, "range_across_methods_as_percent_of_their_mean": 3.9, "resistivity_that_one_such_boundary_across_a_line_every_10_nm_would_add_uOhm_cm": {"r²SCAN": 1.28, "PBEsol": 1.27, "LAK": 1.32}, "the_boundary": {"about": "In r²SCAN, for the clean boundary in the periodic bicrystal. A bond joins atoms within 3.05 Å. An atom is disturbed if its neighbours lie, as a root mean square, over a tenth of the shortest bond from their places in either grain.", "lattice_constants_A": [3.576, 3.576, 3.576], "energy_J_m2": 0.945, "excess_volume_A3_per_A2": 0.31, "repeat's_area_A2": 35.0, "the_boundary's_plane_is": "a mirror", "disturbed_atoms_per_nm2": 31.4, "net_bonds_missing_per_nm2": 14.3, "shortest_distances_A": {"bicrystal": {"Cu–Cu": 2.24}, "bulk": {"Cu–Cu": 2.53}}}, "its_electrons": {"method": "r²SCAN", "percent_reflected_at_0.15_eV_below_the_Fermi_level_at_it_and_0.15_eV_above": [12, 13, 14], "least_and_most_Bader_charge_e": {"between_the_crystals": {"Cu": [-0.05, 0.08]}, "in_the_lower_crystal": {"Cu": 0.0}}}, "structure": {"repeat_in_the_plane_A": [[4.3793, 0.0, 0.0], [0.0, 7.9954, 0.0]], "lower_crystal": {"fills_the_heights_below_A": 3.257, "vectors_A": [[-4.3793, 0.0, 0.0], [0.0, -7.9954, 0.0], [-0.7299, 2.3986, 0.3264]], "atoms_A": [["Cu", 2.555, 6.796, 6.031]]}, "atoms_between_A": [["Cu", 4.013, 3.598, 3.414], ["Cu", 3.283, 5.998, 3.747], ["Cu", 2.556, 0.397, 4.073], ["Cu", 1.822, 2.8, 4.398], ["Cu", 1.092, 5.199, 4.721], ["Cu", 0.37, 7.596, 5.054], ["Cu", 4.014, 2.003, 5.372], ["Cu", 3.273, 4.4, 5.7], ["Cu", 2.56, 6.796, 6.043], ["Cu", 1.831, 1.206, 6.355], ["Cu", 1.077, 3.6, 6.681], ["Cu", 0.373, 5.982, 7.002], ["Cu", 4.035, 0.418, 7.325], ["Cu", 3.262, 2.813, 7.658], ["Cu", 2.535, 5.169, 8.011], ["Cu", 1.86, 7.621, 8.322], ["Cu", 1.092, 2.031, 8.642], ["Cu", 0.321, 4.343, 9.0], ["Cu", 4.062, 6.785, 9.203], ["Cu", 3.307, 1.298, 9.598], ["Cu", 2.48, 3.542, 10.098], ["Cu", 1.807, 5.96, 10.234], ["Cu", 1.117, 0.524, 10.584], ["Cu", 0.292, 2.785, 11.136], ["Cu", 3.99, 5.198, 11.197], ["Cu", 3.283, 7.628, 11.268], ["Cu", 1.823, 4.425, 12.389], ["Cu", 1.088, 6.881, 12.389], ["Cu", 2.488, 1.902, 12.389], ["Cu", 3.283, 7.628, 13.51], ["Cu", 3.99, 5.198, 13.581], ["Cu", 0.292, 2.785, 13.641], ["Cu", 1.117, 0.524, 14.194], ["Cu", 1.807, 5.96, 14.543], ["Cu", 2.48, 3.542, 14.68], ["Cu", 3.307, 1.298, 15.18], ["Cu", 4.062, 6.785, 15.574], ["Cu", 0.321, 4.343, 15.778], ["Cu", 1.092, 2.031, 16.136], ["Cu", 1.86, 7.621, 16.456], ["Cu", 2.535, 5.169, 16.767], ["Cu", 3.262, 2.813, 17.12], ["Cu", 4.035, 0.418, 17.452], ["Cu", 0.373, 5.982, 17.776], ["Cu", 1.077, 3.6, 18.097], ["Cu", 1.831, 1.206, 18.423], ["Cu", 2.56, 6.796, 18.735], ["Cu", 3.273, 4.4, 19.078], ["Cu", 4.014, 2.003, 19.406], ["Cu", 0.37, 7.596, 19.724], ["Cu", 1.092, 5.199, 20.057], ["Cu", 1.822, 2.8, 20.38], ["Cu", 2.556, 0.397, 20.704], ["Cu", 3.283, 5.998, 21.031], ["Cu", 4.013, 3.598, 21.364]], "upper_crystal": {"fills_the_heights_above_A": 21.521, "vectors_A": [[4.3793, 0.0, 0.0], [0.0, 7.9954, 0.0], [0.7299, -2.3986, 0.3264]], "atoms_A": [["Cu", 1.825, 1.199, 18.42]]}}, "run_times": ["r²SCAN relaxation between two leads, in our DFT code (97 atoms): 10 s on one H200.", "r²SCAN transmission in our DFT code (147 atoms): 745 s on one H100.", "PBEsol transmission in our DFT code (147 atoms): 369 s on one H200.", "LAK transmission in our DFT code (147 atoms): 840 s on one H200."]}